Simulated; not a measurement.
{"formula": "Sr3Ge2B6O16", "space_group": "P-1", "property": "Seebeck coefficient against doping and temperature", "of": {"carriers": "electrons"}, "method": {"name": "Boltzmann equation at a constant relaxation time, on HSE06's bands with spin–orbit coupling, as our own script fitted them to its levels and r²SCAN's", "program": "The DFT code and BoltzTraP2 26.3.1", "known_error": "In our only tests with gaps over 1 eV in r²SCAN, on three oxides and TiCoSb, whose gaps reach 2.2 eV, it fell short of all 14 measured coefficients, typically by a third. Our checks add no k-points between the lines that a note describes, so a value can occasionally be off by several times what they show, above all where many bands cross near an edge, as in a supercell."}, "notes": ["Each mass is that of one parabolic band with as many electrons and the same conductivity or Seebeck coefficient.", "The values without an axis are for grains of all orientations side by side. In so low a symmetry the axes are the conductivity's principal ones, which are found anew at each doping and temperature.", "While one sign of carrier conducts, the coefficient depends on how the relaxation time changes with energy, and not on its length. The second set of values has scattering in proportion to the density of states, which in doped crystals missed measurements by more, nearly always falling short, and sometimes had the wrong sign.", "The highest power factor is sought among the dopings of 10¹⁷ to 10²¹ per cm³ that give the coefficient the carriers' own sign, and leave the Fermi level within 0.5 eV of the gap.", "Doping only moves the Fermi level in the static crystal's bands, which is crude at 10²¹ per cm³. Phonon drag and polarons are left out, and whether the crystal can be so doped or so heated isn't calculated.", "The remaining notes are on the crystal's structure and ground state.", "The gap in r²SCAN is typically 20 to 30% too narrow, by our tests."], "structure": {"cell": {"a": 5.005, "b": 7.343, "c": 8.483, "alpha": 76.49, "beta": 77.2, "gamma": 89.74}, "sites": [["Sr", "1a", 0, 0, 0], ["Sr", "2i", 0.0967, 0.593, 0.7575], ["Ge", "2i", 0.2991, 0.1856, 0.553], ["B", "2i", 0.2707, 0.7422, 0.3042], ["B", "2i", 0.46, 0.3117, 0.9606], ["B", "2i", 0.4611, 0.0903, 0.2409], ["O", "2i", 0.0293, 0.3074, 0.6406], ["O", "2i", 0.1869, 0.3216, 0.9883], ["O", "2i", 0.266, 0.1827, 0.3535], ["O", "2i", 0.2935, 0.9639, 0.6885], ["O", "2i", 0.3312, 0.9347, 0.2043], ["O", "2i", 0.3748, 0.6112, 0.1974], ["O", "2i", 0.3871, 0.704, 0.454], ["O", "2i", 0.409, 0.7719, 0.9147]], "relaxed_in": "r²SCAN", "starting_structure": "a measured one from the Crystallography Open Database"}, "values": {"net_doping_per_cm3": [1e+18, 1e+19, 1e+20, 1e+21], "seebeck_coefficient_microvolt_per_K": {"300 K": [-425, -233, -80, -17], "600 K": [-516, -320, -142, -33], "900 K": [-570, -373, -186, -48]}, "seebeck_coefficient_with_scattering_by_density_of_states_microvolt_per_K": {"300 K": [-379, -190, -50, 7], "600 K": [-465, -270, -97, 4], "900 K": [-515, -318, -134, -3]}, "seebeck_coefficient_by_axis_microvolt_per_K": {"best conducting": {"300 K": [-426, -234, -81, -24], "600 K": [-518, -322, -144, -46], "900 K": [-575, -378, -192, -66]}, "second": {"300 K": [-424, -232, -79, -20], "600 K": [-514, -318, -138, -35], "900 K": [-565, -367, -179, -48]}, "third": {"300 K": [-426, -233, -80, -3], "600 K": [-516, -320, -142, -9], "900 K": [-570, -372, -184, -17]}}, "conductivity_over_relaxation_time_1e18_per_ohm_m_s": {"300 K": [0.046, 0.46, 4.3, 29], "600 K": [0.044, 0.44, 4.2, 28], "900 K": [0.041, 0.41, 3.9, 27]}, "conductivity_over_relaxation_time_by_axis_1e18_per_ohm_m_s": {"best conducting": {"300 K": [0.05, 0.5, 4.7, 36], "600 K": [0.048, 0.48, 4.6, 35], "900 K": [0.045, 0.45, 4.4, 35]}, "second": {"300 K": [0.047, 0.47, 4.4, 28], "600 K": [0.044, 0.44, 4.2, 27], "900 K": [0.041, 0.41, 3.8, 25]}, "third": {"300 K": [0.042, 0.42, 3.9, 23], "600 K": [0.04, 0.4, 3.8, 21], "900 K": [0.037, 0.37, 3.5, 20]}}, "fermi_level_above_the_conduction_band_bottom_eV": {"300 K": [-0.06, 0.0, 0.12, 0.49], "600 K": [-0.18, -0.06, 0.1, 0.48], "900 K": [-0.32, -0.14, 0.07, 0.47]}, "conductivity_mass_in_electron_masses": {"300 K": [0.61, 0.61, 0.65, 0.97], "600 K": [0.64, 0.64, 0.68, 1.0], "900 K": [0.68, 0.69, 0.72, 1.1]}, "seebeck_mass_in_electron_masses": {"300 K": [0.59, 0.59, 0.6, 0.56], "600 K": [0.6, 0.6, 0.61, 0.55], "900 K": [0.6, 0.6, 0.61, 0.54]}, "highest_power_factor_over_relaxation_time_1e10_W_per_m_K2_s": {"300 K": 3.1, "600 K": 8.4, "900 K": 14}, "doping_at_that_power_factor_per_cm3": {"300 K": 4e+19, "600 K": 1e+20, "900 K": 2e+20}, "seebeck_coefficient_at_that_power_factor_microvolt_per_K": {"300 K": -134, "600 K": -139, "900 K": -150}, "gap_of_these_bands_eV": 6.61}, "ground_state": {"method": "r²SCAN", "program": "dft", "energy_above_hull_meV_per_atom": 0, "magnetic_order": "none"}, "notes_on_the_results": {"notes": ["The bands are r²SCAN's, corrected by a fit to HSE06's own levels at 40 k-points. Near the edges the fit misses a point that is left out of it by about 2 meV, on average.", "The bands have a gap of 6.61 eV, against a gap of 5.38 eV in r²SCAN with spin–orbit coupling.", "Within 0.3 eV of their bottom, the conduction bands have minima at Γ (one valley).", "The sums count the calculated bands' states within 1.2 eV of the band edges, with BoltzTraP2's limit on the Fermi function's argument (fd._FD_XMAX) set to 60. For the second set, our script finds the mean squared velocity at each energy in bins of 0.005 meV, on up to eight randomly shifted k-meshes.", "BoltzTraP2 interpolated the bands from 1,074 k-points that symmetry leaves distinct, and misses further points near the edges by about 1 meV. The crystal's lattice planes lie up to 8.0 Å apart, so each k-point near a band edge was put on a line of 16 across the zone, at right angles to those planes. As a check, the sums were repeated with lines of half as many, and with a Fourier series that is smoother from one line to the next, each time with other random shifts. That changes the given tables of Seebeck coefficients and conductivities by 1% or less, with a coefficient's size taken as at least 86 μV/K and at most 500."]}, "run_times": {"this_property": ["r²SCAN+SOC single point with band energies, 16 runs (27 atoms, 36 k-points): from 23 s (bands at 10 k-points) to 2.0 min (bands at 86 k-points) on 16 vCPUs, summing to 19 min.", "Gaussian-process model of a hybrid's correction to the bands, 3 runs: 2 to 3 s each on 4 vCPUs (AMD EPYC), summing to 8 s.", "HSE06+SOC single point with band energies, 4 runs (27 atoms, 18 k-points, light settings): from 1.7 min (bands at 6 k-points) to 2.9 min (bands at 9 k-points) on 32 vCPUs (AMD EPYC), summing to 9.1 min.", "BoltzTraP2, band interpolation and Boltzmann transport, 3 runs (27 atoms, 14 bands): from 34 s to 47 s (both of those: 1,074 irreducible k-points) on 4 vCPUs (AMD EPYC), summing to 2.0 min.", "BoltzTraP2, band interpolation and search for valleys (27 atoms, 14 bands, 140 irreducible k-points): 5 s on 4 vCPUs (AMD EPYC).", "Together these used 10 vCPU-hours."]}}